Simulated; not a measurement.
{"formula": "Ca2MgAsP", "space_group": "Cmc2_1", "property": "orbital make-up of the electronic states", "method": {"name": "r²SCAN, with Löwdin's projections of the states", "program": "our DFT code", "known_error": "In our tests on 61 crystals, our DFT code and VASP agreed within 0.05 eV on a centre and 1 point on a share nine times in ten, but another choice of orbitals often changes a share by 10 to 60% of itself, and typically moves a centre by 0.1 eV, or by 0.3 for an early metal's d and 0.7 for a metal's p."}, "notes": ["Our DFT code projects the states on free atoms' orbitals, made orthogonal by Löwdin's method, and our own script averages over energy, so counts and shares are approximate.", "A shell's centre is the mean energy of the middle 80% of its filled states, over all its element's atoms, and its marks are the means around their 10% and 90% points. Its count includes its share of the bonds, so a formally empty shell has one too.", "Energies are from the valence-band top, and states are counted down to −17 eV. A shell may have gaps between its marks, so its centre is a mean and needn't be a level. Weight in a distant band can pull a mark far out, and the centre too.", "The shares of the highest filled and the lowest empty state are means over any states that are degenerate with them. Those within 0.3 eV can differ, since a flatter band nearby can outweigh that state.", "The rest of the states lies in shells that aren't named, such as most elements' outer s, or in no orbital, as between the atoms. Most metals' empty p shells aren't projected on, so their neighbours' counts and shares take in part of that weight.", "The empty d shell of Ca is projected on for the shares, and not for the counts.", "The d shell of Ca is wide enough to take in part of the neighbours' states, so its weight in the filled states can be too high.", "The remaining notes are on the crystal's structure and ground state.", "The gap in r²SCAN is typically 20 to 30% too narrow, by our tests."], "structure": {"cell": {"a": 4.247, "b": 16.158, "c": 7.083}, "sites": [["Ca", "4a", 0, 0.033, 0], ["Ca", "4a", 0, 0.1985, 0.3265], ["Mg", "4a", 0, 0.4036, 0.1537], ["As", "4a", 0, 0.1766, 0.7508], ["P", "4a", 0, 0.4411, 0.7929]], "relaxed_in": "r²SCAN", "starting_structure": "a calculated one from the Open Quantum Materials Database"}, "values": {"filled_shells": {"As 4s": {"electrons_per_atom": 1.8, "centre_eV": -9.71, "lower_mark_eV": -10.0, "upper_mark_eV": -8.4}, "As 4p": {"electrons_per_atom": 5.0, "centre_eV": -1.46, "lower_mark_eV": -3.0, "upper_mark_eV": -0.6}, "P 3p": {"electrons_per_atom": 5.0, "centre_eV": -1.58, "lower_mark_eV": -3.1, "upper_mark_eV": -0.6}}, "shares_within_0.3_eV_of_the_valence_band_top_percent": {"P 3p": 48, "As 4p": 38, "Ca 3d": 11, "the rest": 3}, "shares_within_0.3_eV_of_the_conduction_band_bottom_percent": {"Ca 3d": 80, "P 3p": 2, "As 4p": 1, "the rest": 17}, "shares_of_the_highest_filled_state_percent": {"P 3p": 54, "As 4p": 34, "Ca 3d": 9, "the rest": 3}, "shares_of_the_lowest_empty_state_percent": {"Ca 3d": 81, "the rest": 18}}, "ground_state": {"method": "r²SCAN", "program": "our DFT code", "energy_above_hull_meV_per_atom": 11, "magnetic_order": "none"}, "notes_on_the_results": {"notes": ["The remaining notes are on the crystal's structure and ground state.", "The crystal lies 11 meV per atom above another structure of this formula, one from OQMD in space group Cmc2_1 too but with its atoms arranged differently."]}, "run_times": {"this_property": ["Our DFT code, r²SCAN single point with density of states, 2 runs (10 atoms, 144 k-points, 1,568-point k-mesh for the density of states): 44 to 55 s each on 16 vCPUs (AMD EPYC).", "Of these, the runs added for the analysis of the shells (methods run: r²SCAN) used 15 vCPU-minutes.", "Of these, the runs added for the analysis of the band edges (methods run: r²SCAN) used 12 vCPU-minutes.", "A calculation may also rest on runs that weren't added for it."]}}